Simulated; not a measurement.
{"material": "amorphous SiO₂/largely crystalline HfO₂ with an oxide layer of 50% Dy and 50% Y", "family": "dipole layers between amorphous silica and largely crystalline hafnia", "design": {"dopant": "Dy", "codopant": "Y", "share": 50}, "added_cations_1e14_per_cm2": {"Dy": 3.63, "Y": 3.63}, "method": "Learned potentials made this structure. NEP89 quenched the two films, and PET-MAD relaxed them, and then, with every mass set to 25 u, melted the middle of the stack at 5000 K, held it at 3200 K for 4.5 ps, cooled it to 1400 K in 9 ps and then to 100 K, and relaxed it. r²SCAN in our DFT code at 500 eV (PAW, Γ point, dipole correction) then relaxed it for up to 12 steps, towards 0.12 eV/Å. Atoms tagged 0 stayed where the potentials put them, and those tagged 2 moved as one body. The undoped stacks' and crystalline oxides' values were calculated beforehand in our DFT code, with the same PAW files. A threshold shift is the vacuum step of a blank, which is the same stack with a layer of HfO₂, less this stack's. The learned potential is poor for open 4f shells, so it melted Y in place of Dy, and only the DFT relaxation tells the two apart. There Dy is trivalent, with its 4f electrons held in the core, so their levels are left out of the gap.", "check_against_measurements": "This method missed its check: for six elements, differences between mean shifts were 0.32 V off, where 0.25 was allowed and predicting no change gives 0.44. That supports a large change's direction, and not its size. The other quantities are unchecked. Measured with Dy alone, in other stacks: about −0.25 V from a 1 nm cap, of which an unknown share reached the interface (Van Elshocht et al., Journal of Vacuum Science and Technology B 27, 209, 2009). Measured with Y alone, in other stacks: −0.14 V for 0.1 nm of its oxide, and −0.22 V for 0.7 nm (Zheng et al., IEEE Transactions on Electron Devices, 2022).", "limits": "There is no silicon channel, gate metal or fixed charge, and the layer was put at the interface by hand. The potentials have no explicit long-range electrostatics. PET-MAD's energies favour large dipoles more than r²SCAN's do, so it probably exaggerates differences between layers. The slab's free faces can set its gap. The melt's height is fixed by an assumed volume for each oxide, which the added thickness mostly repeats.", "note": "This is one small glass. Its step scatters from glass to glass by 0.6 to 1.2 V, depending on the layer, so only the mean of many is a prediction. A state's shares are as our DFT code divides it among the atoms, and another division would give other shares.", "caution": "Some of these results are doubtful; see the notes after them.", "zero_of_the_shifts": "The blank only adds HfO₂ to HfO₂, which should shift nothing, yet its vacuum step lies 0.26 ± 0.05 V from that of the stack with no layer, for an unknown cause. So the zero of these shifts is unsure by about that much, and those from the blank were mostly more negative than the measured ones.", "threshold_shift_of_all_cells_V": {"mean": -0.301, "standard_error": 0.07, "cells": 128, "mean_from_the_stack_with_no_layer": -0.036}, "r2SCAN": {"vacuum_step_hafnia_less_silica_eV": -0.663, "slab_gap_eV": 4.324, "highest_filled_state_shares": {"O": 0.95, "Si": 0.01, "Hf": 0.01, "Dy": 0.02, "Y": 0.02}, "lowest_empty_state_shares": {"O": 0.4, "Si": 0.0, "Hf": 0.6, "Dy": 0.0, "Y": 0.0}, "threshold_shift_V": -1.233, "largest_force_left_eV_per_angstrom": 0.087, "dopants": {"Dy": {"effective_coordination_number": 5.18, "oxygen_bond_angstrom": 2.261, "share_of_its_oxygens_on_Si": 0.59, "share_of_its_oxygens_on_Hf": 0.35}, "Y": {"effective_coordination_number": 5.59, "oxygen_bond_angstrom": 2.307, "share_of_its_oxygens_on_Si": 0.3, "share_of_its_oxygens_on_Hf": 0.65}}, "Si_O_Si_bridges": 42, "oxygens_on_one_Si": 12, "O_O_bonds": 0}, "structure_from_the_learned_potentials": {"cell_angstrom": [10.5, 10.5, 29.0], "elements": "O O O O Si Si O Si Si Si Si O O Si O O O O Si O O O Si O O O Si Si O Si Si Si Si O O O O Si O O O Si O Si O O O O Si O O O O O O Si Si O Si O O O O O Si O O O O Si O O Hf O O O O O O O O O O O O O O Hf O Hf O Hf O O Hf O O O O O Hf Hf O Hf O O O O O Hf O Hf Hf Hf O Hf O Hf O Hf O O O O O O Hf Hf Hf O Hf O O O Hf Hf Hf O O O O Hf Hf O O O O Dy O Y O Dy Dy Y Y O O Dy O O O O O Y", "tags": "11100110101111110100100100100100010101110111101110000011010011101010010111211112112221122211221212112121222222211222121212121112221211212112111211111111111111111111", "positions_angstrom": [[0.906, 6.426, 10.442], [0.092, 8.369, 12.036], [9.089, 3.193, 15.177], [1.158, 9.436, 7.199], [10.282, 9.322, 8.005], [6.078, 5.316, 12.265], [4.441, 0.434, 14.678], [3.871, 9.848, 6.513], [10.225, 3.166, 14.041], [7.702, 5.45, 6.465], [3.628, 0.257, 9.399], [4.555, 7.224, 10.894], [10.27, 4.474, 9.193], [6.857, 8.048, 13.807], [4.108, 8.867, 12.945], [9.518, 3.082, 12.538], [6.388, 6.367, 6.266], [2.384, 8.506, 11.002], [8.786, 3.986, 8.858], [4.925, 8.612, 6.343], [1.809, 4.046, 10.985], [4.45, 1.598, 8.835], [5.206, 7.167, 7.026], [0.691, 0.462, 11.87], [5.641, 7.363, 8.591], [8.546, 9.056, 5.425], [3.953, 8.653, 11.353], [4.771, 2.083, 7.322], [7.656, 3.997, 5.73], [1.172, 4.949, 9.84], [1.164, 9.407, 5.587], [3.706, 4.853, 7.922], [9.131, 0.048, 5.828], [4.723, 4.968, 9.202], [3.899, 6.18, 6.986], [8.12, 3.446, 10.274], [9.299, 10.493, 7.458], [8.05, 3.057, 11.869], [6.787, 9.351, 12.794], [4.618, 4.589, 12.24], [9.624, 7.906, 7.545], [10.306, 9.779, 11.225], [1.931, 6.719, 12.98], [7.763, 0.175, 12.728], [4.523, 9.9, 10.48], [0.422, 7.996, 5.179], [2.485, 1.043, 10.135], [6.577, 5.743, 10.751], [5.402, 6.348, 9.831], [3.931, 3.467, 7.09], [6.352, 2.299, 7.189], [4.395, 0.877, 6.278], [0.125, 0.099, 5.122], [2.744, 9.601, 5.329], [8.809, 10.218, 11.585], [1.491, 0.999, 13.166], [9.46, 7.758, 5.909], [8.382, 7.771, 14.342], [7.792, 2.586, 6.536], [8.871, 6.288, 5.689], [7.187, 4.186, 12.767], [7.244, 1.638, 12.114], [6.308, 6.654, 13.153], [8.246, 1.367, 5.546], [3.576, 9.685, 14.262], [8.867, 2.793, 7.747], [0.396, 1.608, 14.258], [2.251, 5.004, 8.62], [7.91, 5.144, 8.07], [1.354, 7.41, 11.627], [3.472, 9.816, 8.101], [10.444, 9.507, 9.615], [1.902, 2.509, 18.583], [7.462, 6.165, 16.502], [1.478, 9.462, 23.875], [0.016, 9.254, 16.065], [7.831, 9.503, 16.661], [6.892, 2.295, 16.422], [8.487, 5.919, 20.232], [6.72, 5.964, 23.878], [5.681, 5.988, 19.999], [0.565, 1.02, 17.869], [1.792, 7.712, 22.059], [9.536, 9.467, 23.826], [9.532, 5.971, 23.833], [3.171, 0.886, 18.151], [8.357, 4.179, 18.297], [5.573, 0.714, 23.447], [4.323, 4.221, 21.866], [8.165, 5.967, 22.356], [3.124, 9.443, 20.06], [4.337, 7.649, 19.726], [4.322, 0.714, 21.86], [7.048, 4.216, 22.063], [7.138, 5.909, 18.585], [7.047, 0.715, 22.062], [3.202, 5.941, 20.26], [4.278, 5.974, 23.824], [8.434, 9.529, 20.237], [0.582, 4.008, 17.999], [5.577, 4.216, 23.45], [4.501, 0.638, 19.7], [7.047, 7.716, 22.065], [4.467, 4.293, 19.704], [1.796, 0.714, 22.058], [9.575, 0.716, 21.872], [9.534, 2.465, 23.827], [6.721, 9.466, 23.878], [1.793, 4.218, 22.053], [2.91, 9.463, 22.342], [4.28, 9.467, 23.815], [9.826, 0.763, 19.708], [8.843, 7.762, 16.288], [0.33, 0.714, 23.453], [9.574, 4.218, 21.873], [5.572, 7.715, 23.451], [0.359, 9.37, 19.441], [0.331, 4.215, 23.454], [0.115, 6.723, 16.592], [0.328, 7.713, 23.457], [8.46, 7.694, 18.39], [1.477, 5.96, 23.877], [5.634, 9.396, 20.045], [1.477, 2.468, 23.87], [3.086, 4.221, 18.157], [3.144, 2.495, 20.213], [7.075, 2.5, 18.456], [2.913, 5.966, 22.345], [8.163, 9.466, 22.354], [4.28, 2.466, 23.814], [9.812, 4.204, 19.679], [6.721, 2.465, 23.874], [5.606, 2.431, 19.821], [2.978, 7.449, 18.067], [8.165, 2.465, 22.353], [9.834, 7.701, 19.864], [2.912, 2.467, 22.34], [8.443, 2.476, 20.196], [5.881, 4.331, 18.09], [9.575, 7.712, 21.872], [0.459, 6.138, 19.395], [1.659, 5.754, 17.667], [7.112, 9.42, 18.663], [4.322, 7.714, 21.862], [5.882, 0.47, 18.07], [0.914, 4.207, 14.146], [5.892, 8.41, 15.067], [4.657, 6.931, 16.193], [2.026, 10.117, 13.88], [1.932, 9.602, 17.943], [0.476, 2.461, 20.037], [6.23, 0.291, 15.749], [2.964, 4.798, 13.904], [9.506, 0.764, 16.089], [1.253, 7.723, 14.896], [2.523, 6.038, 15.774], [8.45, 0.841, 18.262], [3.438, 2.787, 11.018], [8.099, 0.459, 14.294], [3.196, 8.668, 15.51], [2.644, 2.094, 12.897], [4.986, 5.04, 15.079], [5.796, 7.694, 18.114], [7.032, 4.246, 15.464]]}, "structure_after_r2SCAN": {"cell_angstrom": [10.5, 10.5, 29.0], "elements": "O O O O Si Si O Si Si Si Si O O Si O O O O Si O O O Si O O O Si Si O Si Si Si Si O O O O Si O O O Si O Si O O O O Si O O O O O O Si Si O Si O O O O O Si O O O O Si O O Hf O O O O O O O O O O O O O O Hf O Hf O Hf O O Hf O O O O O Hf Hf O Hf O O O O O Hf O Hf Hf Hf O Hf O Hf O Hf O O O O O O Hf Hf Hf O Hf O O O Hf Hf Hf O O O O Hf Hf O O O O Dy O Y O Dy Dy Y Y O O Dy O O O O O Y", "tags": "11100110101111110100100100100100010101110111101110000011010011101010010111211112112221122211221212112121222222211222121212121112221211212112111211111111111111111111", "positions_angstrom": [[0.781, 6.498, 10.278], [0.116, 8.444, 12.002], [8.914, 3.149, 15.033], [1.158, 9.436, 7.199], [10.282, 9.322, 8.005], [5.987, 5.254, 12.187], [4.311, 0.47, 14.413], [3.871, 9.848, 6.513], [10.072, 3.176, 13.94], [7.702, 5.45, 6.465], [3.637, 0.25, 9.395], [4.483, 7.176, 10.839], [10.28, 4.411, 9.198], [6.697, 8.037, 13.604], [3.936, 8.791, 12.848], [9.406, 3.029, 12.425], [6.388, 6.367, 6.266], [2.35, 8.514, 10.787], [8.786, 3.986, 8.858], [4.925, 8.612, 6.343], [1.801, 4.177, 11.016], [4.45, 1.598, 8.835], [5.206, 7.167, 7.026], [0.53, 0.595, 11.753], [5.641, 7.363, 8.591], [8.546, 9.056, 5.425], [3.895, 8.624, 11.252], [4.771, 2.083, 7.322], [7.656, 3.997, 5.73], [1.143, 4.994, 9.816], [1.164, 9.407, 5.587], [3.706, 4.853, 7.922], [9.131, 0.048, 5.828], [4.739, 4.948, 9.172], [3.899, 6.18, 6.986], [8.034, 3.456, 10.21], [9.299, 10.493, 7.458], [7.939, 3.011, 11.775], [6.6, 9.304, 12.539], [4.553, 4.512, 12.06], [9.624, 7.906, 7.545], [10.237, 9.824, 11.17], [1.888, 6.696, 12.747], [7.594, 0.119, 12.514], [4.539, 9.879, 10.45], [0.422, 7.996, 5.179], [2.485, 1.016, 10.139], [6.564, 5.737, 10.718], [5.391, 6.334, 9.806], [3.931, 3.467, 7.09], [6.352, 2.299, 7.189], [4.395, 0.877, 6.278], [0.125, 0.099, 5.122], [2.744, 9.601, 5.329], [8.701, 10.145, 11.446], [1.378, 1.086, 13.04], [9.46, 7.758, 5.909], [8.24, 7.785, 14.059], [7.792, 2.586, 6.536], [8.871, 6.288, 5.689], [7.073, 4.113, 12.7], [7.114, 1.592, 11.895], [6.136, 6.602, 13.063], [8.246, 1.367, 5.546], [3.424, 9.712, 14.099], [8.867, 2.793, 7.747], [0.304, 1.652, 14.163], [2.251, 5.004, 8.62], [7.91, 5.144, 8.07], [1.306, 7.46, 11.45], [3.472, 9.816, 8.101], [10.448, 9.503, 9.594], [1.75, 2.433, 18.237], [7.288, 6.145, 16.194], [1.327, 9.384, 23.532], [-0.136, 9.194, 15.768], [7.698, 9.443, 16.384], [6.722, 2.221, 16.157], [8.338, 5.848, 19.896], [6.569, 5.885, 23.534], [5.522, 5.913, 19.67], [0.426, 0.936, 17.55], [1.641, 7.633, 21.715], [9.384, 9.388, 23.482], [9.381, 5.893, 23.489], [3.035, 0.816, 17.8], [8.202, 4.117, 17.96], [5.422, 0.636, 23.103], [4.172, 4.143, 21.522], [8.014, 5.889, 22.012], [2.969, 9.375, 19.71], [4.181, 7.576, 19.397], [4.171, 0.636, 21.517], [6.897, 4.138, 21.719], [6.985, 5.847, 18.274], [6.896, 0.637, 21.718], [3.036, 5.854, 19.906], [4.127, 5.896, 23.48], [8.294, 9.449, 19.905], [0.431, 3.943, 17.671], [5.425, 4.137, 23.106], [4.339, 0.566, 19.368], [6.895, 7.638, 21.721], [4.308, 4.217, 19.358], [1.644, 0.636, 21.715], [9.424, 0.637, 21.528], [9.383, 2.387, 23.483], [6.57, 9.388, 23.534], [1.642, 4.14, 21.709], [2.759, 9.385, 21.998], [4.128, 9.388, 23.472], [9.695, 0.68, 19.38], [8.71, 7.716, 16.002], [0.179, 0.635, 23.11], [9.423, 4.14, 21.53], [5.421, 7.637, 23.107], [0.208, 9.287, 19.086], [0.18, 4.136, 23.11], [-0.014, 6.684, 16.307], [0.177, 7.634, 23.113], [8.307, 7.616, 18.078], [1.326, 5.882, 23.533], [5.481, 9.327, 19.743], [1.326, 2.389, 23.526], [2.943, 4.136, 17.798], [2.982, 2.421, 19.862], [6.93, 2.427, 18.172], [2.762, 5.887, 22.001], [8.012, 9.387, 22.011], [4.129, 2.388, 23.471], [9.661, 4.132, 19.338], [6.57, 2.387, 23.53], [5.442, 2.367, 19.503], [2.85, 7.365, 17.752], [8.014, 2.387, 22.009], [9.698, 7.627, 19.531], [2.761, 2.389, 21.996], [8.292, 2.412, 19.865], [5.737, 4.266, 17.754], [9.424, 7.634, 21.528], [0.309, 6.058, 19.073], [1.522, 5.682, 17.362], [6.953, 9.327, 18.367], [4.171, 7.636, 21.519], [5.745, 0.398, 17.787], [0.707, 4.272, 14.025], [5.734, 8.429, 14.85], [4.503, 6.898, 15.907], [1.909, 10.177, 13.669], [1.801, 9.526, 17.585], [0.323, 2.386, 19.697], [6.086, 0.254, 15.512], [2.789, 4.742, 13.65], [9.347, 0.698, 15.852], [1.113, 7.692, 14.623], [2.389, 6.037, 15.472], [8.313, 0.786, 17.954], [3.392, 2.83, 10.927], [7.922, 0.41, 14.067], [3.012, 8.732, 15.363], [2.516, 2.208, 12.8], [4.799, 4.982, 14.829], [5.645, 7.634, 17.813], [6.832, 4.186, 15.282]]}, "notes_on_the_results": {"known_limit": "Where our DFT code holds a lanthanide's 4f shell in the core, it uses pslibrary's PAW files with an added f projector. That projector was set by agreement with VASP, so a repeat in VASP isn't wholly independent. "}, "run_times": ["melt and quench of 2 cells with the learned potential PET-MAD, 64 runs (164 atoms): 2,441 to 5,552 s each on 4 vCPUs (AMD EPYC, Intel Xeon).", "r²SCAN relaxation in our DFT code, 128 runs (164 atoms): 108 to 2,228 s each on 16 vCPUs (AMD EPYC, Intel Xeon).", "HSE06 single point in our DFT code, 4 runs (164 atoms): 458 to 1,429 s each on 16 vCPUs (AMD EPYC, Intel Xeon)."]}